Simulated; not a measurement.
{"formula": "Cs2Pt(SeO3)2", "space_group": "C2/m", "property": "Bader charges", "method": {"name": "r²SCAN, with Bader's analysis of the density", "program": "our DFT code", "known_error": "In our tests on over 100 crystals, our DFT code's and VASP's mean charges of an element differed by 0.01 e in the median, and by about 0.3 e at most, in perchlorates, where our DFT code's match a calculation with all the electrons."}, "notes": ["Sites are numbered by element in the order of the structure's list, and are given only where an element's atoms differ by 0.05 e or more.", "A Bader charge is not an oxidation state: in a salt it's usually smaller, and in an alloy it also counts how the atoms share the space.", "Our own script averages the atoms' charges, and gives any maximum of the density on a bond between two like atoms of a non-metal or metalloid to those atoms.", "The values leave out spin–orbit coupling.", "The remaining notes are on the crystal's structure and ground state.", "In our tests on compounds of Rh, Ir, Pd, Pt or Au with oxygen or a halogen, the gap in r²SCAN was typically 30 to 50% narrower than HSE06's, which may itself be too wide.", "With spin–orbit coupling a gap in r²SCAN is usually too narrow, so it needn't be nearer the real one than the gap without."], "structure": {"cell": {"a": 13.668, "b": 5.354, "c": 7.617, "beta": 121.04}, "sites": [["Cs", "4i", 0.2002, 0, 0.7315], ["Pt", "2a", 0, 0, 0], ["Se", "4i", 0.4701, 0, 0.6996], ["O", "4i", 0.3889, 0, 0.1565], ["O", "8j", 0.0819, 0.2478, 0.2303]], "relaxed_in": "r²SCAN", "starting_structure": "a calculated one from the Alexandria database"}, "values": {"mean_charges_e": {"Cs": 0.89, "Pt": 0.92, "Se": 1.95, "O": -1.1}, "charges_of_unlike_sites_e": {"O1": -1.15, "O2": -1.07}, "mean_basin_volumes_Å3": {"Cs": 38.4, "Pt": 24.3, "Se": 17.5, "O": 16.4}}, "ground_state": {"method": "r²SCAN", "program": "our DFT code", "energy_above_hull_meV_per_atom": 74, "magnetic_order": "none"}, "run_times": {"this_property": ["Our DFT code, r²SCAN single point with Bader charges (11 atoms, 200 k-points): 34 s on 4 vCPUs (Intel Xeon)."]}}